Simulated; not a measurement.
{"formula": "Cs2SnI6", "space_group": "Fm-3m", "property": "the optical frequencies, with the atoms that move in each", "method": {"name": "lattice dynamics at Γ, starting from the crystal as relaxed in r²SCAN0", "program": "our DFT code", "run_in": "r²SCAN0", "as_run": ["Our DFT code calculated the vibrations at Γ by perturbation theory in r²SCAN0, for the relaxed crystal. The force constants come from a coarser k-mesh than usual, and are corrected by the change that r²SCAN shows between the two."], "in_general": "The harmonic frequencies at the zone centre of the primitive cell are calculated in the ground state's own method and magnetic order, for a metal or an insulator. They leave out the longitudinal shift, anharmonicity and the rest of the zone, so they can't show that a crystal is stable. Against 15 or more crystals' measurements, r²SCAN's and HSE06's highest frequency was typically 2 or 3% off, more if soft. Our DFT code gives the force constants, or VASP the forces on displaced atoms, from which our own scripts take them. The scripts impose the crystal's symmetry and the acoustic sum rule, and find the modes."}, "notes": ["Our DFT code calculated the vibrations at Γ by perturbation theory in r²SCAN0, for the relaxed crystal. The force constants come from a coarser k-mesh than usual, and are corrected by the change that r²SCAN shows between the two."], "caution": "Some of these results are doubtful; see the notes after them.", "structure": {"cell": {"a": 11.801}, "sites": [["Cs", "8c", 0.25, 0.25, 0.25], ["Sn", "4a", 0, 0, 0], ["I", "24e", 0.242, 0, 0]], "relaxed_in": "r²SCAN0", "starting_structure": "a measured one from the Crystallography Open Database"}, "values": {"lowest_optical_vibration_at_Γ_in_cm⁻¹": 15, "highest_vibration_at_Γ_without_the_longitudinal_shift_in_cm⁻¹": 167}, "notes_on_the_results": {"notes": ["Optical vibrations at Γ in cm⁻¹, each with the element that has the largest share of its kinetic energy: 15 (×3, 100% I), 35 (×3, 97% Cs), 38 (×3, 76% Cs), 52 (×3, 100% I), 75 (×3, 97% I), 85 (×3, 84% I), 95 (×2, 100% I), 132 (100% I), 167 (×3, 69% Sn). In a polar crystal these are the transverse frequencies.", "The lowest frequency is too near zero to tell whether the crystal would distort, since for such a vibration a real one under 20 cm⁻¹ can't be told from an imaginary one.", "Each element's frequency in cm⁻¹, if one of its atoms moved in every primitive cell, all in step, with the other atoms held, as a root mean square over sites and directions: Cs 35, Sn 143 and I 77. The root mean square of all the frequencies at Γ, with the three acoustic ones as zero, is 80 cm⁻¹."], "on_the_method": {"caveats": ["The lowest frequency is too near zero to tell whether the crystal would distort, since for such a vibration a real one under 20 cm⁻¹ can't be told from an imaginary one."]}}, "run_times": {"this_calculation": ["Our DFT code, r²SCAN0 DFPT Γ-point phonons with their ground state (9 atoms, 3×3×3 k-mesh): 9.2 min on 32 vCPUs (Intel Xeon).", "Our DFT code, r²SCAN DFPT Γ-point phonons with their ground state, 2 runs (9 atoms): 27 s (3×3×3 k-mesh) and 35 s (5×5×5 k-mesh) on 16 vCPUs.", "Together these used 5.2 vCPU-hours."]}}